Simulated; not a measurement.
{"property": "cleavage", "host": "Cu", "host_structure": "fcc", "plane": "(1 1 0)", "series": ["The cleavage of fcc Cu", "The cleavage of fcc crystals on (1 1 0)"], "definition": "The work of separation is the energy to part the crystal at a cut, per unit area, and so is the sum of the two new faces' energies. The rigid one moves the two sides apart with no atom relaxed, and the traction is its slope with the opening. The cut is the one with the lowest relaxed work that was found in the plane's own cell, and the lowest work also counts any wider cell that was searched. Griffith's toughness is the stress intensity at which a sharp mode-I crack on this plane releases the lowest work, by anisotropic elasticity in plane strain. It is given as a range over the directions of the crack's front. It leaves out lattice trapping and plastic flow, so a ductile metal's real toughness is far higher. The z axis is the plane's normal, so a slab's upper face is (1 1 0).", "method": "r²SCAN in VASP 6.6.1 (a patched build), on 13 atoms that are 16.4 Å thick, in a cell of 2.53 × 3.57 Å, with about 12.5 Å of vacuum once they're apart. The learned potential PET-MAD ranked 1 cut of the plane's own cell, and searched the lowest for other forms, in 32 relaxations from shakes and bursts of heat. It searched 3 doubled cells and the 2×2 one likewise, for reconstructions and stepped cuts, in 365 more. r²SCAN then relaxed the starts that are listed, and every value and structure here is DFT's. No atom was added or removed, and a reconstruction of a longer period would be missed. Proposed forms in which a layer peels off, or a whole dense plane of a clean face slides onto other sites, were left out, since in a metastable crystal they begin another phase. The slab's middle, with 3 of its atoms, was held as in the crystal. The rest was relaxed on 180 k-points, and the energy is on 450 k-points, with Methfessel–Paxton smearing of 0.3 eV and, where its faces differ, a dipole correction. A relaxation had that only if the slab has a gap and its two vacuum levels differ by over 1 eV. The closed cell has the same points in the plane, and its cut was opened by lengthening its third vector, with fewer points along that as it opens, which can move the curve's tail by up to 3% of the work. All values are from plane waves to 600 eV and the PAW dataset Cu_GW. Stresses were corrected for the basis's Pulay stress. The clean cells were run without spin. PBEsol, RPBE and r²SCAN+rVV10 repeated the key energies, and the traction at r²SCAN's peak, as single points on its structures, strained to their own lattices, but for r²SCAN+rVV10, which is on r²SCAN's. The other functionals had the starting moments of r²SCAN's magnetic states, and tried no others. Bader's charges are from critic2. Neighbours are listed out to 3.08 Å, or to 1.22 times the nearest one's distance if that is more, and gaps are those on the k-mesh. There is no spin–orbit coupling, zero-point motion or temperature.", "known_errors": "The main method missed its check against published measurements, most of them taken from abstracts or at second hand: Griffith's toughness was off by 64% (1.3 MPa√m) at the median of 12 measured planes of metallic crystals, and too low in 9, as plastic flow adds to the real one, and the order was right in 60% of the pairs whose measurements differ by over 30%. The plane of lowest toughness was one that is seen to cleave most readily in 36 of 47 crystals. In a sample of planes, a finer k-mesh or a thicker slab moved the work by under 1%, but by 3% where a face reconstructs deeply. Single points in a second code, our DFT code, on the same structures gave most works within 2%, and all within about 4%. With dispersion a slab still attracts its images: twice the vacuum raised such functionals' works by up to 0.013 J/m², which is 3% of a layered crystal's. A harder search of the wider cells was then added wherever a wider form competes, except in metallic elements, but such a plane may have a still lower one. The traction is that of the cut of the lowest rigid work, and on the learned potential another cut's peak is over 10% lower in 4% of planes.", "rigid_work_of_separation_J_per_m2": {"r2SCAN": 3.77, "PBEsol": 3.95, "RPBE": 2.71, "r2SCAN+rVV10": 4.38}, "relaxed_work_of_separation_J_per_m2": {"r2SCAN": 3.66, "PBEsol": 3.84, "RPBE": 2.63, "r2SCAN+rVV10": 4.26}, "agreement_on_the_lowest_work": "The methods span 1.63 J/m², or 45% of their mean size.", "peak_traction_GPa": {"r2SCAN": 22.5, "PBEsol": 24.0, "RPBE": 17.5, "r2SCAN+rVV10": 24.3}, "agreement_on_the_traction": "The methods span 6.8 GPa, or 31% of their mean size.", "opening_at_the_peak_r2SCAN_ang": 0.56, "Griffith_toughness_r2SCAN_MPa_sqrt_m": [0.75, 0.86], "stiffness_along_the_normal_r2SCAN_GPa": 264, "cut": {"bonds_broken_in_the_cell": "6 Cu–Cu of 2.53 Å", "outermost_atoms": "1 Cu on both faces", "gap_between_its_atomic_planes_ang": 1.26, "bonds_broken_per_nm2": 66.5, "rigid_work_per_broken_bond_r2SCAN_eV": 0.35}, "perfect_crystal_r2SCAN": {"space_group": "Fm-3m (225)", "conventional_cell_to_which_the_indices_refer": {"a_ang": 3.573}, "atoms": [{"element": "Cu", "neighbours_ang": "12 Cu at 2.527", "bader_charge_e": 0.0}]}, "rigid_opening_r2SCAN": {"columns": ["opening_ang", "energy_J_per_m2", "traction_GPa"], "rows": ["0 | 0.0 | -0.01", "0.15 | 0.104 | 12.6", "0.3 | 0.349 | 19.2", "0.45 | 0.661 | 22.1", "0.56 | 0.906 | 22.5", "0.6 | 0.997 | 22.5", "0.8 | 1.44 | 21.5", "1.05 | 1.942 | 18.7", "1.4 | 2.512 | 14.0", "1.9 | 3.068 | 8.53", "2.6 | 3.482 | 3.86", "3.6 | 3.698 | 0.97", "apart | 3.77 | –"]}, "starts_on_the_coarser_mesh_r2SCAN": [{"start": "the rigid cut", "work_J_per_m2": 3.66, "ended": "as the one given"}, {"start": "a shake of the best", "work_J_per_m2": 3.66}], "relaxed_slab_r2SCAN": {"work_function_eV": 4.33, "outermost_atoms_of_either_face": [{"element": "Cu", "depth_ang": 0.0, "moved_outwards_ang": -0.1, "moved_sideways_ang": 0.0, "neighbours_ang": "1 Cu at 2.446, 4 Cu at 2.465, 2 Cu at 2.527", "bader_charge_e": 0.0}, {"element": "Cu", "depth_ang": 1.14, "moved_outwards_ang": 0.03, "moved_sideways_ang": 0.0, "neighbours_ang": "4 Cu at 2.465, 2 Cu at 2.527, 5 Cu at 2.551", "bader_charge_e": -0.02}, {"element": "Cu", "depth_ang": 2.45, "moved_outwards_ang": -0.02, "moved_sideways_ang": 0.0, "neighbours_ang": "1 Cu at 2.446, 5 Cu at 2.517, 2 Cu at 2.527, 4 Cu at 2.550", "bader_charge_e": 0.02}], "structure": {"cell_ang": [[2.527, 0.0, 0.0], [0.0, 3.573, 0.0], [0.0, 0.0, 27.7]], "atoms_ang": ["Cu 1.263 1.787 6.348", "Cu 2.527 3.573 7.484", "Cu 3.790 5.360 8.794", "Cu 5.053 7.147 10.040", "Cu 6.317 8.933 11.304", "Cu 7.580 10.720 12.567", "Cu 8.844 12.507 13.830", "Cu 10.107 14.293 15.094", "Cu 11.370 16.080 16.356", "Cu 12.634 17.867 17.621", "Cu 13.897 19.653 18.867", "Cu 15.160 21.440 20.176", "Cu 16.424 23.227 21.312"]}}, "run_times": ["r²SCAN relaxation of the crystal, in VASP (1 atoms): 227 s on 16 vCPUs (AMD EPYC).", "a search of cuts and their faces on the learned potential PET-MAD (13 atoms): 78 s on 16 vCPUs (Intel Xeon).", "r²SCAN relaxation of a slab, in VASP (13 atoms): 492 s on 16 vCPUs (Intel Xeon).", "r²SCAN relaxation of a slab, from a shake, in VASP (13 atoms): 892 s on 16 vCPUs (AMD EPYC).", "r²SCAN single point of the closed cell, in VASP (13 atoms): 1,298 s on 16 vCPUs (AMD EPYC).", "r²SCAN single point of a slab, in VASP, 2 runs (13 atoms): 760 to 942 s each on 16 vCPUs (AMD EPYC, Intel Xeon).", "r²SCAN single point of a partly opened cut, in VASP, 11 runs (13 atoms): 879 to 1,618 s each on 16 vCPUs (AMD EPYC, Intel Xeon).", "PBEsol relaxation of the crystal, in VASP (1 atoms): 38 s on 16 vCPUs (AMD EPYC).", "PBEsol single point of the closed cell, in VASP (13 atoms): 504 s on 16 vCPUs (AMD EPYC).", "PBEsol single point of a slab, in VASP, 2 runs (13 atoms): 374 to 415 s each on 16 vCPUs (AMD EPYC).", "PBEsol single point of a partly opened cut, in VASP (13 atoms): 599 s on 16 vCPUs (AMD EPYC).", "RPBE relaxation of the crystal, in VASP (1 atoms): 43 s on 16 vCPUs (AMD EPYC).", "RPBE single point of the closed cell, in VASP (13 atoms): 829 s on 16 vCPUs (AMD EPYC).", "RPBE single point of a slab, in VASP, 2 runs (13 atoms): 491 to 523 s each on 16 vCPUs (AMD EPYC).", "RPBE single point of a partly opened cut, in VASP (13 atoms): 729 s on 16 vCPUs (AMD EPYC).", "r²SCAN+rVV10 single point of the closed cell, in VASP (13 atoms): 1,071 s on 16 vCPUs (AMD EPYC).", "r²SCAN+rVV10 single point of a slab, in VASP, 2 runs (13 atoms): 744 to 874 s each on 16 vCPUs (AMD EPYC).", "r²SCAN+rVV10 single point of a partly opened cut, in VASP (13 atoms): 1,357 s on 16 vCPUs (AMD EPYC).", "a search of faces in a wider cell on the learned potential PET-MAD, 4 runs (26 to 52 atoms): 161 to 719 s each on 16 vCPUs (AMD EPYC).", "r²SCAN phonons and stiffness of the unstrained crystal, in VASP (32 atoms): 7,975 s on 32 vCPUs (AMD EPYC)."]}